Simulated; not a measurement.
{"formula": "BaSe2", "space_group": "C2/m", "property": "Bader charges", "method": {"name": "r²SCAN+rVV10, with Bader's analysis of the density", "program": "our DFT code", "known_error": "In our tests on over 100 crystals, our DFT code's and VASP's mean charges of an element differed by 0.01 e in the median, and by about 0.3 e at most, in perchlorates, where our DFT code's match a calculation with all the electrons."}, "notes": ["A Bader charge is not an oxidation state: in a salt it's usually smaller, and in an alloy it also counts how the atoms share the space.", "Our own script averages the atoms' charges, and gives any maximum of the density on a bond between two like atoms of a non-metal or metalloid to those atoms."], "caution": "The crystal's structure or ground state is in some doubt; see the notes after the results.", "structure": {"cell": {"a": 6.373, "b": 6.24, "c": 5.275, "beta": 114.93}, "sites": [["Ba", "2a", 0, 0, 0], ["Se", "4i", 0.4358, 0, 0.7467]], "relaxed_in": "r²SCAN+rVV10", "starting_structure": "a calculated one from the Alexandria database"}, "values": {"mean_charges_e": {"Ba": 1.46, "Se": -0.73}, "mean_basin_volumes_Å3": {"Ba": 27.6, "Se": 33.8}}, "ground_state": {"method": "r²SCAN+rVV10", "program": "our DFT code", "energy_above_hull_meV_per_atom": 45, "magnetic_order": "none"}, "notes_on_the_results": {"notes": ["The remaining notes are on the crystal's structure and ground state.", "The crystal's relaxation began in space group P-1 with 3 atoms in the primitive cell, and ended within 0.03 Å of the higher symmetry of space group C2/m.", "Another structure of this formula, a measured one (COD 7221479) in space group C2/c, lies 35 meV per atom below the crystal.", "At its size, the gap in r²SCAN+rVV10 is typically 20 to 40% too narrow, by our tests, and can be under half the real one."]}, "run_times": {"this_property": ["Our DFT code, r²SCAN+rVV10 single point with Bader charges (3 atoms, 432 k-points): 21 s on 4 vCPUs (AMD EPYC)."]}}